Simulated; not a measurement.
{"title": "Selective deposition: binding and first reactions of SiH₃Me [methylsilane] on methylated amorphous SiO₂ (a model of SiOCH), with 2.8 Si–CH₃ and 1.4 OH per nm²", "notation": "A star marks what is bound to the surface. Me is methyl.", "series": [{"series": "Selective deposition: SiH₃Me [methylsilane] on each surface", "what_changes": "the surface"}, {"series": "Selective deposition: each precursor on methylated amorphous SiO₂ (a model of SiOCH), with 2.8 Si–CH₃ and 1.4 OH per nm²", "what_changes": "the precursor"}], "method": {"slab": "The slab was cut from a glass that the learned potential PET-MAD-S 1.6 quenched from the melt, and that r²SCAN+rVV10 relaxed to zero stress. Its lower part is held, and the cut bonds there are capped with H or OH. That potential chose which silanols to condense, and CH₃ then took the place of four of the six OH that were left. One OH lies in the open, and the other is sheltered, on a Si that also bears a CH₃. r²SCAN+rVV10 relaxed that, and found none of a learned potential's annealed forms lower. For this record DFT relaxed all but the 34 held atoms of the slab's 109 (Si₂₉C₄H₂₀O₅₆), in a periodic cell of 12.05 by 12.04 Å at 91° (1.45 nm²) that is 30 Å high.", "dft": "Plane-wave PAW DFT, with a cutoff of 540 eV (around which the plane waves fade out), the Γ point alone, Gaussian smearing of 0.01 eV and a dipole correction. Each gas is one molecule in a box, at the same cutoff. Structures were converged on r²SCAN+rVV10's own forces, to 0.03 eV/Å unless a doubt says otherwise, by our optimiser, in which a learned potential only chooses the next point. Each energy is then a single point with a search for lower electronic states, magnetic ones included. The values in HSE06-D3(BJ), optB88-vdW, rev-vdW-DF2 and ωB97M-V are such single points on r²SCAN+rVV10's structures, and not those methods' own minima or saddles.", "search_for_poses": "Poses of the whole molecule were proposed by the learned potential PET-MAD-S 1.6.0 and another learned potential, from 240 starts and by brief heating. DFT relaxed 6 of the lowest. The bound state is the lowest that stayed whole, of those and of the reactions' own starts, and a lower one may exist.", "search_for_reactions": "The sorts of reaction were chosen by rule, from the molecule's groups and the face's sites. Each was searched with the potential PET-MAD (PET-MAD-S 1.6, learned from r²SCAN without spin), with D3(BJ) added, from many docked starts at a few sites of each kind and from the lowest poses, by climbing from half-made bonds and by driving them. A second search with a learned potential proposed further paths. DFT followed the likeliest paths of the likeliest sorts, going by their tops and by how firmly their products are held. A product is its own path's, and a lower one may lie at another site. A saddle has a negative curvature in DFT, and was followed down on both sides. No barrier was searched for between the gas, the bound state and a path's own start. A lower path, or another reaction altogether, may exist.", "warnings": "The optimiser's points go through the program's interface for dynamics, which can warn of a trajectory's energy whenever the search jumps to an unrelated structure. A real change of electronic state at a given structure shows against its single point, and is then listed as a doubt.", "states": "All of these are r²SCAN+rVV10's, unless a key names another method. An atom's number is its place in the cell, and a bonded neighbour is any atom within about 1.3 times the sum of the covalent radii, which at a saddle can be a mere contact. Energies count from the surface before the step, with any arriving gas far away. An imaginary wavenumber is from DFT's curvature along a direction that the optimiser's model gave, so its size is a lower limit. A slab's gap and edges are those of the whole thin slab at its k-points, surface states and underside included, so they aren't the material's own. Where a molecule has no bound empty level, its LUMO is a state of its box. The dipole is the whole cell's, and is positive where its positive end is on top. Lists of vibrations hold the other atoms still, and so can give a smaller imaginary one. Positions are those of the molecule and the atoms that hold it, with the vacuum along +z."}, "known_errors": ["This method's transition states missed our check against measurements: r²SCAN+rVV10 put 18 of 19, mostly of small molecules on silicon and metals, lower against the gas than experiments do, and was off by 0.38 eV on average (76% of their mean size, or 3.7 decades in a rate at 250 °C), and rev-vdW-DF2 by 0.30 eV (59%). A second check judged r²SCAN+rVV10's mean errors by pass marks that we fixed beforehand. Its measurements are mostly of small molecules, and its desorptions mostly of weakly bound ones, near 200 K. The 55 free-energy barriers to desorption from metals were 22% off, mostly too high, which passes, but is no better than guessing one value for all (rev-vdW-DF2 was 30% off, mostly too low, and misses). Without Au and Ag r²SCAN+rVV10's error is 32%, which would miss. The 31 on bare oxides and graphite were 18% off, which passes (rev-vdW-DF2 was 29% off, and misses). The 20 prefactors of desorption were 1.5 decades off, mostly too high, which only just passes, but is no better than guessing one value for all. The 16 free-energy barriers to a first reaction on metals were 26% off, mostly too low, which misses (rev-vdW-DF2 was 26% off, mostly too low, and misses). The 14 free-energy barriers to a layer's decomposition on metals were 51% off, mostly too high, which misses, and is no better than guessing one value for all (rev-vdW-DF2 was 50% off, and misses). The worst was four times too high, in a perfect layer that left its fragments no free site, and 3 more layers gave no value. The 10 chances that a precursor reacts at a collision were 4.2 decades off, too high in 8, which misses, and is no better than guessing one value for all (rev-vdW-DF2 was 4.0 decades off, too high in 8, and misses). About half of those references are our estimates from the dose that saturates a face, whereas the calculation is for its best site. The 12 chances that H₂ or CH₄ reacts at a collision with a metal were 1.6 decades off, too high in 12, which passes (rev-vdW-DF2 was 1.0 decades off, too high in 10, and passes). The 43 full layers' densities were 27% off, which misses. On metals the outcome was right for 42 of 43 molecules that react on heating, and 18 of 27 that leave whole, which misses. Another 5 of its slowest cases hadn't ended. No rate was checked for a precursor of Mo, Ru or Hf, on a native oxide, or for any precursor on a layer.", "In r²SCAN+rVV10, 39 bound states moved by 0.02 eV on average (1% of the binding), and by 0.2 eV at most. The tops of 34 fastest reactions moved by 0.11 eV (11% of the barrier): four were lower by 0.1 to 0.5 eV, and three were higher, the worst by 0.8 and 1.2 eV. Once a slower reaction's top fell by 0.5 eV, which made it the fastest. Both searches share their potentials and their rules for sites, so they can miss the same path.", "Outside the rates, energies are electronic ones, extrapolated to no smearing, with no zero-point, thermal or entropy terms and no spin–orbit coupling. They hold for this slab and coverage, and the slab's size wasn't varied for this case.", "The face is one ideal slab, without steps, defects or impurities other than any that its description names, and it carries one such molecule in each cell.", "These are calculated steps on ideal slabs, and no forecast of whether or where a film grows, even where the methods agree. A rule that we built on such steps called 22 of 50 published cases of selective deposition rightly (44%), where always saying “no selectivity” gets 25.", "The SiOCH slab may not be in its lowest form. "], "doubts": ["This is one patch of 1.5 nm² of one glass, whose sites differ from each other and from other patches'. It has strained small rings, and hollows about 5 Å deep. Its methyls are all on top, where a real low-k film also has them inside, and often pores."], "binding": {"value": {"quantity": "adsorption energy, which is negative where it binds. With its sign turned it's the barrier to desorption, if none lies in the way of adsorption", "eV": {"r²SCAN+rVV10": -0.4, "HSE06-D3(BJ)": -0.52, "optB88-vdW": -0.57, "rev-vdW-DF2": -0.42, "ωB97M-V": -0.44}, "agreement": "The slab's 5 methods with dispersion agree on the sign, and span 0.17 eV, or 42% of r²SCAN+rVV10's value."}, "relaxed_poses_above_the_lowest_in_r²SCAN+rVV10_eV": "0.00, 0.00, 0.00, 0.00, 0.05, 0.06. These are the relaxations' own energies, before any search for a lower magnetic state.", "held_by": "1 dihydrogen bond between its H and the face's H", "shortest_distances_Å": {"its H to the face's H": 1.93}, "states": {"the surface alone": {"bonded_neighbours_Å": {"H107": "O106 0.96"}, "bader_charges_e": {"H107": 0.61}, "gap_eV": {"r²SCAN+rVV10": 6.29, "HSE06-D3(BJ)": 7.33}, "band_edges_from_the_vacuum_eV": {"r²SCAN+rVV10": {"highest_filled": -7.73, "lowest_empty": -1.43}, "HSE06-D3(BJ)": {"highest_filled": -8.57, "lowest_empty": -1.24}}, "dipole_e_Å": -0.13}, "the free molecule": {"bonded_neighbours_Å": {"Si110": "H111 1.48, H113 1.48, H112 1.48, C114 1.87", "H111": "Si110 1.48"}, "bader_charges_e": {"Si110": 2.81, "H111": -0.7}, "homo_lumo_gap_eV": {"r²SCAN+rVV10": 8.06, "HSE06-D3(BJ)": 8.33}}, "the bound molecule": {"bonded_neighbours_Å": {"H107": "O106 0.96", "Si110": "H113 1.48, H112 1.49, H111 1.50, C114 1.86", "H111": "Si110 1.50"}, "bader_charges_e": {"H107": 0.61, "Si110": 2.81, "H111": -0.71, "sum over the atoms from the gas": 0.02}, "gap_eV": {"r²SCAN+rVV10": 6.3, "HSE06-D3(BJ)": 7.37}, "dipole_e_Å": -0.22}}, "vibrations": {"method": "r²SCAN+rVV10, harmonic, with imaginary wavenumbers written as negative", "moving_atoms": "CH6Si", "zero_point_energy_less_the_reactants_eV": 0.03, "wavenumbers_per_cm": [3125, 3108, 3028, 2233, 2209, 2154, 1448, 1448, 1267, 980, 949, 927, 879, 869, 709, 522, 509, 248, 162, 93, 76, 57, 46, 29]}, "positions_Å": "O106 -0.95 0.90 15.90; H107 -0.01 0.67 15.96; Si110 2.72 1.60 16.47; H111 1.90 0.56 15.77; H112 1.81 2.26 17.45; H113 3.78 0.90 17.22; C114 3.40 2.83 15.25; H115 2.60 3.32 14.69; H116 3.96 3.61 15.78; H117 4.07 2.35 14.54"}, "reactions": [{"sort": "exchange of its H with the face's O–H", "equation": "O–H* + SiH₃Me → O–SiH₂Me* + H₂", "reacting_bonds": {"where_the_path's_search_began": "at an OH bonded to one Si, with that group's own hydrogen", "bonds_to_form": ["H107–H112", "Si110–O106"], "bonds_to_break": ["O106–H107", "Si110–H112"]}, "outcome": "One saddle was found on the path.", "values": [{"quantity": "barrier, from the bound molecule to the highest saddle", "eV": {"r²SCAN+rVV10": 1.6, "HSE06-D3(BJ)": 1.69, "optB88-vdW": 1.69, "rev-vdW-DF2": 1.63, "ωB97M-V": 1.74}, "agreement": "The slab's 5 methods with dispersion span 0.14 eV, or 9% of r²SCAN+rVV10's value."}, {"quantity": "energy of the highest saddle, from the reactants apart", "eV": {"r²SCAN+rVV10": 1.2, "HSE06-D3(BJ)": 1.17, "optB88-vdW": 1.12, "rev-vdW-DF2": 1.22, "ωB97M-V": 1.3}, "agreement": "The slab's 5 methods with dispersion agree on the sign, and span 0.18 eV, or 15% of r²SCAN+rVV10's value."}, {"quantity": "reaction energy with all the products on the surface, from the reactants apart", "eV": {"r²SCAN+rVV10": -1.21, "HSE06-D3(BJ)": -1.22, "optB88-vdW": -1.34, "rev-vdW-DF2": -1.17, "ωB97M-V": -1.23}, "agreement": "The slab's 5 methods with dispersion agree on the sign, and span 0.17 eV, or 14% of r²SCAN+rVV10's value."}, {"quantity": "reaction energy with the by-product in the gas, from the reactants apart", "eV": {"r²SCAN+rVV10": -1.17, "HSE06-D3(BJ)": -1.15, "optB88-vdW": -1.27, "rev-vdW-DF2": -1.11, "ωB97M-V": -1.18}, "agreement": "The slab's 5 methods with dispersion agree on the sign, and span 0.16 eV, or 14% of r²SCAN+rVV10's value."}, {"quantity": "desorption energy of the by-product, which includes the surface's relaxation afterwards, with no barrier searched for", "eV": {"r²SCAN+rVV10": 0.04, "HSE06-D3(BJ)": 0.07, "optB88-vdW": 0.07, "rev-vdW-DF2": 0.05, "ωB97M-V": 0.06}, "agreement": "The slab's 5 methods with dispersion agree on the sign, and span 0.03 eV, about a value near zero."}], "states": [{"state": "the path's start", "is": "a minimum", "energy_eV": -0.35, "lengths_Å": {"H107–H112": 2.91, "Si110–O106": 3.96, "O106–H107": 0.96, "Si110–H112": 1.49}, "bonded_neighbours_Å": {"O106": "H107 0.96, Si71 1.62", "H107": "O106 0.96", "Si110": "H111 1.48, H113 1.49, H112 1.49, C114 1.87", "H112": "Si110 1.49"}, "bader_charges_e": {"O106": -1.43, "H107": 0.61, "Si110": 2.81, "H112": -0.71, "sum over the atoms from the gas": 0.01}, "gap_eV": {"r²SCAN+rVV10": 6.34, "HSE06-D3(BJ)": 7.37}, "dipole_e_Å": -0.17}, {"state": "the saddle", "is": "a saddle", "energy_eV": 1.2, "lengths_Å": {"H107–H112": 1.18, "Si110–O106": 1.93, "O106–H107": 1.1, "Si110–H112": 1.7}, "angles_deg": {"O106–H107–H112": 133, "Si110–H112–H107": 83, "H107–O106–Si110": 74, "H112–Si110–O106": 70}, "imaginary_wavenumber_per_cm": 1007, "bonded_neighbours_Å": {"O106": "H107 1.10, Si71 1.64, Si110 1.93", "H107": "O106 1.10", "Si110": "H113 1.48, H111 1.50, H112 1.70, C114 1.87, O106 1.93", "H112": "Si110 1.70"}, "bader_charges_e": {"O106": -1.55, "H107": 0.54, "Si110": 2.9, "H112": -0.62}, "gap_eV": {"r²SCAN+rVV10": 4.88, "HSE06-D3(BJ)": 5.62}, "dipole_e_Å": -0.26}, {"state": "the path's end", "is": "a minimum", "energy_eV": -1.21, "lengths_Å": {"H107–H112": 0.74, "Si110–O106": 1.65, "O106–H107": 2.74, "Si110–H112": 3.91}, "bonded_neighbours_Å": {"O106": "Si71 1.60, Si110 1.65", "H107": "H112 0.74", "Si110": "H113 1.48, H111 1.48, O106 1.65, C114 1.85", "H112": "H107 0.74"}, "bader_charges_e": {"O106": -1.69, "H107": 0.01, "Si110": 2.99, "H112": -0.01}, "gap_eV": {"r²SCAN+rVV10": 6.26, "HSE06-D3(BJ)": 7.15}, "dipole_e_Å": -0.13}, {"state": "the surface after the step", "is": "a minimum", "lengths_Å": {"Si110–O106": 1.65}, "bonded_neighbours_Å": {"O106": "Si71 1.60, Si110 1.65", "Si110": "H113 1.48, H111 1.48, O106 1.65, C114 1.85"}, "bader_charges_e": {"O106": -1.69, "Si110": 2.99}, "gap_eV": {"r²SCAN+rVV10": 6.24, "HSE06-D3(BJ)": 7.13}, "band_edges_from_the_vacuum_eV": {"r²SCAN+rVV10": {"highest_filled": -7.63, "lowest_empty": -1.39}, "HSE06-D3(BJ)": {"highest_filled": -8.3, "lowest_empty": -1.17}}, "dipole_e_Å": -0.13}, {"state": "the leaving gas", "is": "a molecule of H₂", "lengths_Å": {"H107–H112": 0.74}, "bonded_neighbours_Å": {"H107": "H112 0.74", "H112": "H107 0.74"}, "bader_charges_e": {"H107": 0.0, "H112": 0.0}, "homo_lumo_gap_eV": {"r²SCAN+rVV10": 10.91, "HSE06-D3(BJ)": 11.49}}], "vibrations_at_its_top": {"method": "r²SCAN+rVV10, harmonic, with imaginary wavenumbers written as negative", "moving_atoms": "CH7OSi", "zero_point_energy_less_the_reactants_eV": -0.05, "wavenumbers_per_cm": [3114, 3092, 3014, 2198, 2114, 2088, 1633, 1446, 1443, 1262, 1150, 1130, 1042, 1007, 903, 827, 807, 689, 677, 502, 445, 407, 240, 195, 159, 109, 71, 63, 44, -996]}, "positions_Å": {"the saddle": "Si71 10.27 0.70 14.47; O106 11.14 0.85 15.86; H107 11.26 1.64 16.62; Si110 13.01 0.82 16.37; H111 13.14 -0.23 15.30; H112 12.17 1.98 17.28; H113 13.34 0.05 17.59; C114 14.27 2.09 15.81; H115 13.86 2.69 14.99; H116 14.54 2.77 16.61; H117 15.16 1.59 15.43", "the surface after the step": "Si71 10.30 0.72 14.51; O106 11.16 0.92 15.85; Si110 12.60 0.49 16.52; H111 12.92 -0.89 16.06; H113 12.40 0.47 17.99; C114 13.93 1.68 16.04; H115 13.96 1.83 14.95; H116 13.77 2.65 16.50; H117 14.91 1.30 16.35"}}], "rates": {"about": "Rates are by transition-state theory, from each named method's energies on r²SCAN+rVV10's structures, with a value for each temperature. The spread is the range of the methods' logarithms. rev-vdW-DF2 and optB88-vdW are close kin, so their agreement shows little. Gases are ideal, with their translation, rigid rotation, symmetry number and spin. Calculated vibrations are r²SCAN+rVV10's harmonic ones, of the whole molecule and of the surface's light atoms that it engages. A small imaginary one counts as real, and any under 50 cm⁻¹ is raised to that. Every site is taken to cover 0.2 nm², to match the calculated one, to ignore its neighbours and to trap each molecule that strikes it while it's empty. Desorption follows from that by detailed balance. “At once” marks a constant over kT/h, about 10¹³ s⁻¹, where this theory fails and no spread is given. A reaction's rate is how fast an unreacted site is converted for good, if that were its only reaction. A product can fall back until its by-product leaves, or until a further step uses it up, which is assumed to take a second. Only the time that a site spends unreacted is counted, so a rate can exceed that step's. The rate includes the wait for a molecule, so it can't exceed the collisions, and methods that all reach that limit may still differ on the barrier. Tunnelling, other conformers and a weakly bound molecule's free gliding are left out, so the spread isn't the whole error. These are single steps on an ideal face, and not rates of growth.", "celsius": [150, 250, 350, 450], "gas_pressure_Pa": 10, "log10_collisions_with_a_site_per_second": [4.6, 4.5, 4.5, 4.5], "the_whole_molecule": {"vibrations": "calculated", "entropy_of_adsorption_J_per_mol_K_at_250_C_and_1_bar": -128, "desorption": {"log10_prefactor_per_second_at_250_C": 15.0, "arrhenius_activation_energy_eV_at_250_C": {"r²SCAN+rVV10": 0.29, "rev-vdW-DF2": 0.31, "optB88-vdW": 0.46, "HSE06-D3(BJ)": 0.41, "ωB97M-V": 0.33}, "log10_rate_constant_per_second": {"r²SCAN+rVV10": [11.5, 12.2, 12.6, 12.9], "rev-vdW-DF2": [11.3, 12.0, 12.5, 12.8], "optB88-vdW": [9.5, 10.5, 11.2, 11.7], "HSE06-D3(BJ)": [10.1, 11.0, 11.6, 12.1], "ωB97M-V": [11.0, 11.8, 12.3, 12.6], "spread": [2.0, 1.7, 1.4, 1.2]}}, "log10_share_of_sites_taken_if_it_did_not_react": {"r²SCAN+rVV10": [-6.9, -7.6, -8.1, -8.4], "rev-vdW-DF2": [-6.7, -7.5, -8.0, -8.3], "optB88-vdW": [-4.9, -6.0, -6.7, -7.3], "HSE06-D3(BJ)": [-5.5, -6.5, -7.1, -7.6], "ωB97M-V": [-6.5, -7.3, -7.8, -8.2], "spread": [2.0, 1.6, 1.4, 1.1]}}, "reactions": [{"equation": "O–H* + SiH₃Me → O–SiH₂Me* + H₂", "vibrations": "calculated", "over_its_transition_state_from_the_bound_molecule": {"log10_prefactor_per_second_at_250_C": 11.3, "arrhenius_activation_energy_eV_at_250_C": {"r²SCAN+rVV10": 1.49, "rev-vdW-DF2": 1.52, "optB88-vdW": 1.58, "HSE06-D3(BJ)": 1.58, "ωB97M-V": 1.63}, "log10_rate_constant_per_second": {"r²SCAN+rVV10": [-6.4, -3.0, -0.7, 0.9], "rev-vdW-DF2": [-6.8, -3.4, -1.0, 0.7], "optB88-vdW": [-7.5, -3.9, -1.5, 0.3], "HSE06-D3(BJ)": [-7.6, -4.0, -1.5, 0.3], "ωB97M-V": [-8.1, -4.4, -1.9, -0.1], "spread": [1.7, 1.4, 1.2, 1.0]}}, "log10_reverse_rate_constant_per_second": {"r²SCAN+rVV10": [-18.3, -12.9, -9.3, -6.6], "rev-vdW-DF2": [-18.1, -12.7, -9.1, -6.5], "optB88-vdW": [-19.0, -13.5, -9.7, -7.0], "HSE06-D3(BJ)": [-18.2, -12.8, -9.1, -6.5], "ωB97M-V": [-19.9, -14.2, -10.3, -7.5], "spread": [1.8, 1.5, 1.2, 1.0]}, "desorption_of_its_by_product": {"log10_prefactor_per_second_at_250_C": 12.2, "log10_rate_constant_per_second": {"r²SCAN+rVV10": [12.8, 12.7, 12.6, 12.5], "rev-vdW-DF2": [12.7, 12.6, 12.5, 12.5], "optB88-vdW": [12.5, 12.4, 12.4, 12.3], "HSE06-D3(BJ)": [12.5, 12.5, 12.4, 12.4], "ωB97M-V": [12.6, 12.6, 12.5, 12.4], "spread": [0.3, 0.3, 0.2, 0.2]}}, "log10_chance_that_a_colliding_molecule_reacts_before_it_leaves": {"r²SCAN+rVV10": [-17.9, -15.2, -13.3, -12.0], "rev-vdW-DF2": [-18.1, -15.4, -13.5, -12.1], "optB88-vdW": [-17.0, -14.5, -12.7, -11.4], "HSE06-D3(BJ)": [-17.6, -15.0, -13.2, -11.8], "ωB97M-V": [-19.2, -16.2, -14.2, -12.7], "spread": [2.2, 1.7, 1.5, 1.3]}, "log10_rate_per_site_per_second": {"r²SCAN+rVV10": [-13.3, -10.7, -8.8, -7.5], "rev-vdW-DF2": [-13.6, -10.9, -9.0, -7.7], "optB88-vdW": [-12.4, -9.9, -8.2, -7.0], "HSE06-D3(BJ)": [-13.1, -10.5, -8.7, -7.3], "ωB97M-V": [-14.6, -11.7, -9.7, -8.2], "spread": [2.2, 1.8, 1.5, 1.2]}}]}, "run_times": ["placing of the adsorbate's starts, by geometry alone: 3 s on 4 vCPUs (AMD EPYC).", "relaxations with a learned potential, and not DFT, 2 runs (117 atoms): 1 to 42 s each on one shared H100.", "anneals by molecular dynamics, and relaxations with a learned potential, and not DFT, 2 runs (115 to 117 atoms): 35 to 62 s each on one shared H100.", "search for poses with the learned potential PET-MAD-S 1.6.0 and D3 (117 atoms): 931 s on 16 vCPUs (Intel Xeon).", "r²SCAN+rVV10 relaxation, with the learned potential PET-MAD choosing the steps, 11 runs (109 to 117 atoms): 37 to 123 s each on 16 vCPUs (AMD EPYC, Intel Xeon).", "r²SCAN+rVV10 single point, with a search for lower electronic states, 9 runs (109 to 117 atoms): 43 to 164 s each on 16 vCPUs (AMD EPYC, Intel Xeon).", "r²SCAN+rVV10 relaxation of a molecule in the DFT code, with the learned potential PET-MAD choosing the steps, 2 runs (2 to 8 atoms): 14 to 48 s each on 8 vCPUs (AMD EPYC, Intel Xeon).", "r²SCAN+rVV10 single point of a molecule in the DFT code, with a search for lower electronic states, 2 runs (2 to 8 atoms): 29 to 32 s each on 8 vCPUs (AMD EPYC).", "search for the step's paths with the learned potential PET-MAD and D3(BJ) (117 atoms): 2,832 s on 16 vCPUs (AMD EPYC).", "first guesses at the step's saddles with the learned potential PET-MAD and D3(BJ) (117 atoms): 582 s on 16 vCPUs (AMD EPYC).", "searches for saddles and their ends with a learned potential, and not DFT, 3 runs (117 atoms): 39 to 135 s each on one shared H100.", "turning groups about their bonds, with no energies: 3 s on 4 vCPUs (Intel Xeon).", "checks of the proposed structures with the learned potential PET-MAD and D3(BJ) (117 atoms): 218 s on 8 vCPUs (AMD EPYC).", "r²SCAN+rVV10 search for saddles and their ends in the DFT code, with the learned potential PET-MAD choosing the steps (117 atoms): 803 s on 32 vCPUs (AMD EPYC).", "rev-vdW-DF2 single point of a molecule in the DFT code, with a search for lower electronic states, 2 runs (2 to 8 atoms): 25 to 30 s each on 8 vCPUs (Intel Xeon).", "optB88-vdW single point of a molecule in the DFT code, with a search for lower electronic states, 2 runs (2 to 8 atoms): 24 to 28 s each on 8 vCPUs (Intel Xeon).", "HSE06-D3(BJ) single point of a molecule in the DFT code, with a search for lower electronic states, 2 runs (2 to 8 atoms): 25 to 28 s each on 8 vCPUs (Intel Xeon).", "ωB97M-V single point of a molecule in the DFT code, with a search for lower electronic states, 2 runs (2 to 8 atoms): 74 to 94 s each on 8 vCPUs (Intel Xeon).", "rev-vdW-DF2 single point, with a search for lower electronic states, 2 runs (109 to 117 atoms): 36 to 87 s each on 16 vCPUs (AMD EPYC, Intel Xeon).", "optB88-vdW single point, with a search for lower electronic states, 2 runs (109 to 117 atoms): 33 to 45 s each on 16 vCPUs (AMD EPYC).", "HSE06-D3(BJ) single point, with a search for lower electronic states (109 atoms): 15 s on one H200.", "ωB97M-V single point, with a search for lower electronic states (109 atoms): 31 s on one H200.", "rev-vdW-DF2 single points on 4 structures in the DFT code, with a search for lower electronic states (117 atoms): 161 s on 16 vCPUs (AMD EPYC).", "optB88-vdW single points on 4 structures in the DFT code, with a search for lower electronic states (117 atoms): 177 s on 16 vCPUs (AMD EPYC).", "HSE06-D3(BJ) single points on 4 structures in the DFT code, with a search for lower electronic states (117 atoms): 1,428 s on 16 vCPUs (Intel Xeon).", "ωB97M-V single points on 4 structures in the DFT code, with a search for lower electronic states (117 atoms): 3,645 s on 16 vCPUs (Intel Xeon).", "r²SCAN+rVV10 force constants by finite differences in the DFT code, 5 runs (109 to 117 atoms): 136 to 1,423 s each on 16 vCPUs (AMD EPYC, Intel Xeon).", "r²SCAN+rVV10 force constants by finite differences in the DFT code, 2 runs (2 to 8 atoms): 95 to 582 s each on 8 vCPUs (Intel Xeon).", "HSE06-D3(BJ) single point, with a search for lower electronic states (117 atoms): 340 s on 16 vCPUs (Intel Xeon).", "ωB97M-V single point, with a search for lower electronic states (117 atoms): 707 s on 16 vCPUs (Intel Xeon)."]}